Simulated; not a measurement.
{"formula": "ScRh2Ga", "space_group": "P4/mmm", "property": "electric field gradients and quadrupole couplings", "method": {"name": "r²SCAN", "program": "dft", "known_error": "In our tests on 74 crystals, 83 quadrupole couplings of various elements lay typically 10% from the measured ones, and within 25% four times in five, though small ones can be far off."}, "notes": ["The gradients are for atoms at rest. Vzz is the tensor's principal value of largest size. A coupling is the size of eQVzz/h, for the isotope's tabulated quadrupole moment Q (Stone, IAEA, INDC(NDS)-0833, 2021)."], "caution": "Some of these results are doubtful; see the notes after them.", "structure": {"cell": {"a": 4.234, "c": 3.298}, "sites": [["Sc", "1a", 0, 0, 0], ["Rh", "2e", 0, 0.5, 0.5], ["Ga", "1c", 0.5, 0.5, 0]], "relaxed_in": "r²SCAN", "starting_structure": "a calculated one from the Open Quantum Materials Database"}, "values": {"sites": {"Sc": {"Vzz_1e21_V_per_m2": -0.09, "asymmetry": 0.0, "isotope": "45Sc", "quadrupole_coupling_size_MHz": 0.453, "highest_NQR_line_MHz": 0.097}, "Rh": {"Vzz_1e21_V_per_m2": -6.75, "asymmetry": 0.33}, "Ga": {"Vzz_1e21_V_per_m2": 2.76, "asymmetry": 0.0, "Vzz_axis": "along c", "isotope": "69Ga", "quadrupole_coupling_size_MHz": 11.4, "highest_NQR_line_MHz": 5.71}}}, "ground_state": {"method": "r²SCAN", "program": "dft", "energy_above_hull_meV_per_atom": 24, "magnetic_order": "none"}, "notes_on_the_results": {"notes": ["By Löwdin's projections, Ga's p orbital along the axis of Vzz holds 0.74 electrons, and the two across it 0.86 each on average. These counts move charge from anions to cations, so they compare only between sites with like neighbours, and to about 0.03 electron. In our tests an imbalance of under 0.2 electron followed the gradient poorly.", "At Sc and Rh, a coarser mesh of k-points may change the gradient by up to a quarter, or by 0.04 × 10²¹ V/m² where it is small.", "The remaining notes are on the crystal's structure and ground state.", "The crystal lies 24 meV per atom above another structure of this formula, one from the Materials Project in space group Fm-3m."]}, "run_times": {"this_property": ["r²SCAN single point with electric field gradients (4 atoms, 16,224 k-points): 14 s on 16 vCPUs (AMD EPYC).", "r²SCAN single point with electric field gradients (4 atoms, 6,656 k-points): 18 s on 4 vCPUs (AMD EPYC).", "r²SCAN single point (4 atoms, 3,388 k-points): 15 s on 4 vCPUs (AMD EPYC).", "Together these used 5.9 vCPU-minutes."]}}